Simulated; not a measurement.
{"what": "The least recoil energy that knocks Ru off a surface, as in sputtering and in the ion step of plasma atomic layer etching", "surface": "Ru(0001), with a quarter layer of O in hcp hollows (2×2)", "kick": "It's given to the Ru atom, along the outward normal.", "series": "Other records change the material, its ending, the modifier, its coverage, the kicked atoms or the angle.", "method": "Born–Oppenheimer molecular dynamics in plane-wave PAW DFT, with r²SCAN in VASP, a cutoff of 400 eV and no dipole correction. It has a shifted 2×2 mesh, Gaussian smearing of 0.2 eV, whose free energy it follows, and the PAW files O and Ru.", "search": "The kicked atoms are given one common velocity, and the rest start still, at 0 K. Velocity Verlet moves them on VASP's forces, with no thermostat and a time step that keeps each move under about 0.1 Å. As bonds stretch, the electrons are solved again from spin-polarised starts, and a lower state is taken. A trial near the threshold then goes back to about where that state became the lower. The energy that it still gains is added to the outward motion of the kicked atoms and their ligands. A trial ends once the leading atom has turned back, or has come clear, with whatever it carries, by 2.5 Å more than the covalent radii's sum and at least 4 Å, or by 0.8 Å less once it's over the whole slab and pulled by under 0.2 eV/Å. One that does neither in 1.6 ps or 700 steps, or that nears the slab's next image, counts as not leaving. One that is clear counts as leaving if it has energy to spare. That is its kinetic energy along the normal, less the binding that remains and the numerical drift of the total energy, of which a hot molecule, or one with atoms that weren't kicked, is charged only its rise's share. The binding comes from the slab and the fragment calculated apart, each neutral and as it stands. Kicks are tried until one that takes it off and one that doesn't lie within 6%. That assumes that a stronger kick never does less, which can fail where the atom runs into others or can take them with it. Where that seemed likely, a weaker kick was tried too.", "limits": "This is one site and one direction, and counts only the first flight. What leaves is taken to be neutral, and the electrons stay in their lowest state that was found. Their total spin is free to change, which a real flight may be too quick for, and would then cost more. There are no vibrations, which would spread the threshold, and no spin–orbit coupling, which would lower it for a heavy open-shell atom. It isn't the ion energy at which sputtering begins, since an ion passes on only part of its energy, and that has to be turned outwards.", "check_against_measurements": "Three thresholds in r²SCAN were checked against electron-beam damage. A threshold's largest part is the energy to free an atom, which was checked by 24 elements' cohesive energies, without zero-point or spin–orbit terms. In r²SCAN those are a mean of 0.36 eV (6%) off, and the differences between elements 0.51 eV (25%), of which 94% have the right sign. The three thresholds meet the marks that were set beforehand, but those differences miss theirs, of 20%, so a comparison between elemental solids is rough. Ru's own cohesive energy is 6.36 eV, 5.7% under the measured one (Kittel, 2005). Its bonds to other elements weren't checked.", "slab": "Ru₆₄O₄, over 101 Å². The slab was cut from the bulk crystal, with 4 atomic layers. The lowest 2 are held at the bulk's places. Its lattice is r²SCAN+rVV10's, from our DFT code. Its free atoms were relaxed in r²SCAN in VASP, to a largest force of 0.04 eV/Å.", "threshold_in_r²SCAN": {"eV": 9.21, "between_eV": [9.156, 9.66], "found": "where the spare energy vanishes, by interpolation", "the_Ru_leaves_just_above_it_as": "Ru", "ratio_to_the_frozen_removal_energy": 1.07}, "the_kicked_atoms": {"about": "In r²SCAN, before the kick. Bonds are judged by distance, up to 1.25 times the covalent radii's sum, but none is counted between a compound's cations, and only one for an H on a non-metal. Bader's charges scatter by about 0.1 e between like atoms.", "kicked_mass_Da": 101.1, "depth_of_the_Ru_under_the_highest_atom_Å": 1.14, "bonds_to_the_rest_Å": {"Ru–Ru": [2.53, 2.53, 2.58, 2.58, 2.7, 2.7, 2.71, 2.86, 2.86, 3.65], "Ru–O": [2.01]}, "in_the_way": "Going straight, a kicked Ru would pass 1.65 Å from O 64. They're 2.01 Å apart at rest, and their covalent radii sum to 2.12. So it probably has to squeeze past, and the threshold may not be a measure of its bonds alone.", "Bader_charges_e": {"the_kicked_Ru": 0.22, "mean_of_the_atoms_that_hold_it": {"O": -0.87, "Ru": 0.11}}}, "frozen_removal_energy": {"about": "The energy to take the kicked atoms far away with every atom frozen, theirs and the slab's, as single points on the r²SCAN structure. The slab and the free atoms are each neutral, and each the lowest that a few starting spins led to. The other methods start from r²SCAN's electronic states, and only rVV10 has long-range dispersion. Nothing relaxes, so it's more than a desorption energy.", "eV": {"r²SCAN": 8.58, "r²SCAN+rVV10": 9.01, "PBEsol": 10.26, "RPBE": 7.79}, "the_methods": "agree that it costs energy", "spread_eV": 2.47, "spread_%_of_r²SCAN's": 28.8, "moments_in_r²SCAN_μB": {"free Ru": 4, "the slab that is left": 0.0}}, "trials_in_r²SCAN": [{"kick_eV": 9.156, "outcome": "Ru comes clear, but would fall back", "after_fs": 258, "steps_calculated": 91, "highest_rise_Å": 4.4, "kinetic_energy_along_the_normal_eV": 0.17, "binding_that_remains_eV": 0.21, "spare_eV": -0.06, "gained_by_changes_of_spin_state_eV": 0.01, "drift_of_the_total_energy_%_of_the_kick": 0.1}, {"kick_eV": 9.66, "outcome": "Ru leaves", "after_fs": 199, "steps_calculated": 72, "highest_rise_Å": 4.45, "kinetic_energy_along_the_normal_eV": 0.71, "binding_that_remains_eV": 0.21, "spare_eV": 0.47, "gained_by_changes_of_spin_state_eV": 0.01, "drift_of_the_total_energy_%_of_the_kick": 0.3}, {"kick_eV": 12.31, "outcome": "Ru leaves", "after_fs": 137, "steps_calculated": 54, "highest_rise_Å": 4.61, "kinetic_energy_along_the_normal_eV": 3.42, "binding_that_remains_eV": 0.2, "spare_eV": 3.2, "gained_by_changes_of_spin_state_eV": 0.05, "drift_of_the_total_energy_%_of_the_kick": 0.2}], "the_slowest_flight_that_left": {"about": "In r²SCAN, after the kick of 9.66 eV. The rise, the kinetic energy and the pull are along the normal, for the centre of mass of the kicked atoms with any ligands that hung on them, less any that have broken away. Their moment is that within the PAW spheres, which hold only part of it.", "columns": ["fs", "rise_Å", "kinetic_energy_eV", "the_cell's_potential_energy_eV", "pull_back_eV_per_Å", "moment_μB"], "rows": [[13.82, 0.57, 8.09, 1.37, 4.0, 0.0], [25.67, 1.02, 6.8, 2.21, 2.21, 2.18], [41.13, 1.55, 5.58, 3.71, 2.6, 2.72], [58.47, 2.08, 4.14, 5.19, 2.69, 2.86], [76.47, 2.54, 2.99, 6.41, 2.25, 2.9], [97.47, 3.0, 2.04, 7.26, 1.95, 2.97], [127.47, 3.52, 1.2, 8.04, 1.06, 3.14], [163.47, 4.02, 0.85, 8.38, 0.48, 3.32]], "hardest_pull_eV_per_Å": 4.01, "at_a_rise_of_Å": 0.49, "as_Ru_comes_clear": {"angle_from_the_normal_deg": 14, "kinetic_energy_of_its_sideways_motion_eV": 0.04, "kinetic_energy_of_the_slab_eV": 0.51, "largest_move_of_an_atom_of_the_slab_Å": 0.23}}, "least_energy_of_a_particle_that_could_give_the_kick": {"about": "By the kinematics of one elastic head-on collision, from the r²SCAN threshold. They hold only for one direct hit from behind the atom, as by an electron that has crossed a thin foil, and aren't thresholds for a plasma's ions.", "an_ion_eV": {"He": 62.8, "Ne": 16.6, "Ar": 11.3, "Kr": 9.29, "Xe": 9.37}, "an_electron_keV": 322.0}, "tests_of_the_method": {"The frozen removal energy in r²SCAN on a shifted 3×3 mesh": {"eV": 8.57, "difference_eV": -0.01, "difference_%": -0.2}}, "structure": {"about": "In Å, with atoms counted from 0.", "cell": [[10.788, 0.0, 0.0], [-5.394, 9.343, 0.0], [0.0, 0.0, 21.5]], "symbols": ["Ru", "Ru", "Ru", "Ru", "Ru", "Ru", "Ru", "Ru", "Ru", "Ru", "Ru", "Ru", "Ru", "Ru", "Ru", "Ru", "Ru", "Ru", "Ru", "Ru", "Ru", "Ru", "Ru", "Ru", "Ru", "Ru", "Ru", "Ru", "Ru", "Ru", "Ru", "Ru", "Ru", "Ru", "Ru", "Ru", "Ru", "Ru", "Ru", "Ru", "Ru", "Ru", "Ru", "Ru", "Ru", "Ru", "Ru", "Ru", "Ru", "Ru", "Ru", "Ru", "Ru", "Ru", "Ru", "Ru", "Ru", "Ru", "Ru", "Ru", "Ru", "Ru", "Ru", "Ru", "O", "O", "O", "O"], "positions": [[0.0, 1.557, 2.0], [-1.348, 3.893, 2.0], [-2.697, 6.228, 2.0], [-4.045, 8.564, 2.0], [2.697, 1.557, 2.0], [1.348, 3.893, 2.0], [0.0, 6.228, 2.0], [-1.348, 8.564, 2.0], [5.394, 1.557, 2.0], [4.045, 3.893, 2.0], [2.697, 6.228, 2.0], [1.348, 8.564, 2.0], [8.091, 1.557, 2.0], [6.743, 3.893, 2.0], [5.394, 6.228, 2.0], [4.045, 8.564, 2.0], [1.348, 0.779, 4.126], [0.0, 3.114, 4.126], [-1.348, 5.45, 4.126], [-2.697, 7.786, 4.126], [4.045, 0.779, 4.126], [2.697, 3.114, 4.126], [1.348, 5.45, 4.126], [0.0, 7.786, 4.126], [6.743, 0.779, 4.126], [5.394, 3.114, 4.126], [4.045, 5.45, 4.126], [2.697, 7.786, 4.126], [9.44, 0.779, 4.126], [8.091, 3.114, 4.126], [6.743, 5.45, 4.126], [5.394, 7.786, 4.126], [0.005, 1.555, 6.218], [-1.323, 3.903, 6.282], [-2.692, 6.226, 6.218], [-4.02, 8.574, 6.283], [2.699, 1.53, 6.282], [1.318, 3.908, 6.279], [0.002, 6.202, 6.282], [-1.379, 8.579, 6.279], [5.399, 1.555, 6.218], [4.071, 3.903, 6.282], [2.702, 6.226, 6.218], [1.374, 8.574, 6.282], [8.093, 1.53, 6.282], [6.712, 3.908, 6.279], [5.396, 6.201, 6.282], [4.015, 8.579, 6.279], [1.43, 0.732, 8.375], [-0.006, 3.208, 8.375], [-1.267, 5.403, 8.375], [-2.703, 7.879, 8.375], [3.96, 0.736, 8.374], [2.691, 3.119, 8.278], [1.263, 5.407, 8.374], [-0.006, 7.79, 8.278], [6.824, 0.732, 8.375], [5.388, 3.208, 8.375], [4.127, 5.403, 8.375], [2.691, 7.88, 8.375], [9.354, 0.736, 8.374], [8.085, 3.119, 8.278], [6.657, 5.408, 8.374], [5.388, 7.79, 8.278], [-0.002, 1.558, 9.512], [-2.698, 6.229, 9.512], [5.392, 1.558, 9.512], [2.695, 6.229, 9.512]], "held_atoms": [0, 1, 2, 3, 4, 5, 6, 7, 8, 9, 10, 11, 12, 13, 14, 15, 16, 17, 18, 19, 20, 21, 22, 23, 24, 25, 26, 27, 28, 29, 30, 31], "kicked_atoms": [48], "direction_of_the_kick": [0, 0, 1], "moves_of_over_0.2_Å_by_the_end_of_the_trial_at_9.66_eV": {"Ru 48": [0.51, -0.28, 4.45], "O 64": [-0.14, 0.08, -0.16]}}, "run_times": ["r²SCAN relaxation in VASP (68 atoms): 1,602 s on 32 vCPUs (AMD EPYC).", "single point in VASP (r²SCAN), 7 runs (67 to 68 atoms): 362 to 2,172 s each on 32 vCPUs (AMD EPYC, Intel Xeon).", "single points of a free atom or molecule in VASP, in several spin states (r²SCAN) (1 atoms): 631 s on 16 vCPUs (AMD EPYC).", "a leg of a r²SCAN trajectory in VASP, 18 runs (68 atoms): 1,554 to 7,102 s each on 32 vCPUs (AMD EPYC, Intel Xeon).", "single points in VASP (r²SCAN, r²SCAN+rVV10, PBEsol, RPBE), 2 runs (67 to 68 atoms): 567 to 988 s each on 32 vCPUs (AMD EPYC).", "single points of a free atom or molecule in VASP, in several spin states (r²SCAN, r²SCAN+rVV10, PBEsol, RPBE) (1 atoms): 620 s on 16 vCPUs (AMD EPYC).", "r²SCAN single point in VASP, with Bader's charges by critic2 (68 atoms): 306 s on 32 vCPUs (AMD EPYC)."]}